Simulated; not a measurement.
{"material": "amorphous Si₅₉Mg₂₄P₁₇ oxide", "family": "silicate glasses and oxynitrides", "design": {"base": "Si", "second": "Mg", "second_percent": 24, "third": "P", "third_percent": 17, "fourth": null, "fourth_percent": 0, "nitrogen": 0}, "nominal_atomic_percent": {"Mg": 8.44, "O": 64.85, "P": 5.98, "Si": 20.74}, "method": "One cell of this glass, which learned potentials quenched from the melt and DFT then relaxed. One cell's values scatter about the glass's. Springs kept the hot anions from pairing. So fast a quench leaves more disorder than a real glass has, and the composition may really crystallise or unmix. VASP then calculated the cells in r²SCAN+rVV10 at one k-point, without spin. A cell counts as relaxed if no force is over 0.15 eV/Å. A learned potential proposes how the ions follow a strain or a field, and directions in which it slides are pinned. That can leave one cell's modulus a fifth too high. The moduli are Voigt's averages, an upper bound. Neighbours are counted within 1.32 times the cation's usual distance to its three nearest anions, and their means are over the cations. The mean bond length averages each kind of bond's median. The formation energy is from the elements' crystals and molecules, whose runs had their own cutoff and k-meshes, with no correction. The electrons' responses are plain r²SCAN's. The spectrum is of independent electrons on a finer mesh, with the empty bands raised by HSE06's shift. Tauc's line is fitted where α is 30,000 to 200,000 per cm, and no gap is given where it ends well below the cells' lowest transitions. The index is at 633 nm, from ε∞ in a finite field, with that spectrum's dispersion.", "check_against_measurements": {"summary": "Against measurements on dense films and bulk glasses of oxides and oxynitrides, this method's mean error, and its root-mean-square error in a change, were: density 1% low and 5% (45 cases); Young's modulus 18% low and 21% (29 cases); index 1% high and 3% (34 cases); dielectric constant κ 3% low and 37% (76 cases); Tauc gap 13% low and 23% (31 cases, and 1 with no value). Over amorphous materials of all sorts, they were 1% high and 2% for 50 bond lengths, and 1% high and 13% for 53 coordination numbers. No formation energy or thermal conductivity was compared.", "properties": {"density": {"bar": "met", "least_change_taken_as_resolved": "12%"}, "Young's modulus": {"bar": "missed, with an error in a change of 21% (23% among films), against a bar of 11% and 64% for predicting no change", "least_change_taken_as_resolved": "26%"}, "refractive index": {"bar": "missed, with an error in a change of 4.1% among films, against a bar of 3.5% and 19% for predicting no change", "least_change_taken_as_resolved": "7%"}, "dielectric constant κ": {"bar": "missed, with an error in a change of 37% (45% among films), against a bar of 15% and 90% for predicting no change", "least_change_taken_as_resolved": "57%"}, "Tauc gap": {"bar": "missed, with an error in a change of 23%, against a bar of 9% and 39% for predicting no change", "least_change_taken_as_resolved": "26%"}, "mean bond length": {"bar": "missed, with an error in a change of 2.7% among films, against a bar of 2% and 22% for predicting no change", "least_change_taken_as_resolved": "4%"}, "mean coordination number": {"bar": "missed, with an error in a change of 13% (15% among films), against a bar of 10% and 69% for predicting no change", "least_change_taken_as_resolved": "17%"}}}, "atoms_in_the_cell": {"Mg": 9, "O": 66, "P": 6, "Si": 21}, "density_g_per_cm3": 2.48, "youngs_modulus_gpa": 60.433, "mean_coordination": 4.111, "mean_bond_length_angstrom": 1.707, "formation_energy_ev_per_atom": -2.859, "static_dielectric_constant": 5.367, "refractive_index": 1.517, "tauc_gap_ev": 6.593, "bulk_modulus_gpa": 42.389, "shear_modulus_gpa": 23.936, "electronic_dielectric_constant": 2.275, "hse06_gap_between_levels_at_gamma_ev": 6.051, "failures": [], "structure_from_the_learned_potential": {"cubic_cell_side_angstrom": 11.091, "positions_angstrom": {"Mg": [[2.005, 10.151, 4.647], [6.801, 4.771, 7.103], [9.226, 3.373, 5.266], [8.445, 6.517, 5.032], [8.786, 0.356, 9.585], [4.069, 8.471, 7.903], [0.339, 0.863, 7.888], [9.62, 0.453, 1.468], [8.451, 0.925, 6.485]], "O": [[7.899, 10.317, 8.077], [9.519, 1.694, 8.244], [1.547, 5.087, 0.517], [3.518, 4.878, 9.871], [8.598, 9.994, 5.252], [11.068, 3.802, 7.57], [5.872, 1.603, 0.527], [1.43, 1.192, 4.071], [5.706, 1.011, 3.643], [3.455, 6.76, 7.264], [8.5, 3.836, 7.113], [5.23, 4.072, 0.532], [8.504, 7.948, 3.784], [3.861, 0.362, 10.086], [2.362, 9.783, 0.282], [1.914, 8.835, 5.98], [10.426, 10.447, 7.211], [1.115, 0.352, 1.573], [6.785, 8.996, 1.052], [8.856, 10.224, 2.715], [6.391, 0.442, 9.43], [6.652, 6.452, 1.209], [2.442, 4.495, 7.042], [10.302, 3.952, 1.052], [5.007, 7.856, 2.646], [10.186, 1.659, 5.617], [5.036, 2.725, 9.421], [0.866, 3.767, 5.119], [5.353, 3.345, 4.733], [7.766, 2.175, 4.879], [5.119, 5.294, 2.993], [0.835, 7.326, 7.827], [7.725, 3.685, 0.342], [0.62, 5.201, 2.932], [1.063, 6.367, 5.283], [10.225, 1.514, 2.969], [6.509, 0.905, 6.933], [7.486, 7.365, 10.009], [5.327, 9.91, 7.755], [1.531, 2.94, 1.916], [2.43, 9.281, 8.918], [7.037, 6.659, 7.684], [11.029, 10.453, 4.633], [3.454, 1.304, 2.515], [6.748, 5.498, 5.169], [1.667, 1.887, 6.937], [3.823, 10.782, 4.483], [3.872, 6.387, 0.899], [11.045, 8.449, 9.963], [4.807, 10.422, 2.136], [5.137, 7.502, 9.256], [9.281, 1.685, 11.09], [3.968, 5.463, 5.25], [9.396, 10.237, 10.987], [9.521, 3.959, 9.642], [6.222, 5.219, 9.502], [2.153, 7.073, 10.127], [9.787, 5.169, 4.739], [10.407, 8.12, 5.846], [2.148, 9.479, 2.787], [1.187, 0.419, 9.582], [6.668, 9.586, 3.708], [6.776, 3.04, 2.588], [0.166, 9.133, 1.361], [9.136, 7.734, 0.738], [4.889, 4.628, 7.385]], "P": [[6.41, 6.755, 9.049], [3.699, 5.359, 6.806], [4.402, 0.32, 3.28], [1.488, 9.903, 1.538], [8.228, 9.426, 3.797], [6.476, 10.861, 7.93]], "Si": [[5.836, 9.182, 2.353], [0.894, 7.659, 6.236], [5.356, 4.957, 4.545], [4.978, 4.24, 10.004], [10.145, 8.87, 0.136], [0.306, 5.172, 4.517], [9.254, 3.283, 0.001], [1.286, 3.381, 6.674], [0.68, 4.296, 1.605], [2.44, 10.653, 9.918], [7.531, 7.631, 0.523], [10.861, 1.018, 4.324], [10.17, 9.724, 5.859], [1.302, 8.029, 9.182], [6.46, 2.395, 4.043], [1.815, 1.525, 2.539], [2.776, 5.853, 10.928], [9.632, 3.329, 8.161], [5.2, 1.279, 10.157], [5.146, 6.426, 1.875], [6.416, 3.078, 1.038]]}}, "structure_relaxed_by_dft": {"cubic_cell_side_angstrom": 11.114, "positions_angstrom": {"Mg": [[2.008, 10.178, 4.653], [6.811, 4.781, 7.118], [9.229, 3.375, 5.276], [8.422, 6.486, 4.969], [8.84, 0.361, 9.598], [4.101, 8.479, 7.94], [0.359, 0.863, 7.906], [9.596, 0.452, 1.466], [8.477, 0.936, 6.51]], "O": [[7.934, 10.363, 8.113], [9.562, 1.705, 8.254], [1.566, 5.114, 0.54], [3.53, 4.887, 9.904], [8.618, 10.009, 5.253], [11.087, 3.829, 7.567], [5.896, 1.602, 0.533], [1.421, 1.193, 4.07], [5.718, 1.006, 3.641], [3.481, 6.771, 7.276], [8.509, 3.836, 7.13], [5.251, 4.075, 0.551], [8.507, 7.964, 3.791], [3.872, 0.357, 10.118], [2.367, 9.8, 0.282], [1.917, 8.861, 5.986], [10.434, 10.499, 7.213], [1.146, 0.366, 1.563], [6.79, 9.015, 1.045], [8.879, 10.237, 2.725], [6.398, 0.453, 9.443], [6.673, 6.466, 1.223], [2.444, 4.515, 7.062], [10.341, 3.963, 1.034], [5.029, 7.873, 2.664], [10.194, 1.671, 5.608], [5.04, 2.729, 9.46], [0.88, 3.782, 5.125], [5.331, 3.333, 4.719], [7.764, 2.178, 4.901], [5.12, 5.306, 2.998], [0.854, 7.347, 7.843], [7.754, 3.69, 0.351], [0.599, 5.212, 2.943], [1.052, 6.382, 5.304], [10.241, 1.504, 2.954], [6.534, 0.893, 6.952], [7.49, 7.366, 10.036], [5.377, 9.908, 7.792], [1.537, 2.958, 1.929], [2.447, 9.294, 8.94], [7.026, 6.658, 7.716], [11.051, 10.482, 4.643], [3.469, 1.319, 2.53], [6.743, 5.475, 5.177], [1.663, 1.898, 6.947], [3.819, 10.821, 4.488], [3.899, 6.408, 0.892], [11.079, 8.469, 9.989], [4.81, 10.446, 2.149], [5.14, 7.497, 9.297], [9.307, 1.689, 11.101], [3.96, 5.456, 5.264], [9.411, 10.261, 11.009], [9.54, 3.965, 9.656], [6.228, 5.221, 9.537], [2.161, 7.088, 10.15], [9.805, 5.169, 4.764], [10.436, 8.152, 5.867], [2.144, 9.515, 2.789], [1.195, 0.407, 9.6], [6.689, 9.617, 3.704], [6.798, 3.042, 2.6], [0.169, 9.183, 1.353], [9.157, 7.757, 0.735], [4.894, 4.633, 7.394]], "P": [[6.412, 6.755, 9.084], [3.705, 5.367, 6.821], [4.409, 0.325, 3.288], [1.496, 9.94, 1.537], [8.244, 9.444, 3.802], [6.504, 10.883, 7.96]], "Si": [[5.846, 9.206, 2.353], [0.895, 7.685, 6.249], [5.341, 4.948, 4.545], [4.988, 4.243, 10.047], [10.17, 8.896, 0.136], [0.303, 5.185, 4.531], [9.282, 3.291, 11.11], [1.291, 3.397, 6.683], [0.687, 4.313, 1.61], [2.454, 10.666, 9.942], [7.548, 7.647, 0.526], [10.874, 1.02, 4.317], [10.189, 9.752, 5.868], [1.311, 8.046, 9.206], [6.462, 2.393, 4.05], [1.826, 1.539, 2.543], [2.791, 5.873, 10.955], [9.657, 3.343, 8.172], [5.212, 1.277, 10.188], [5.161, 6.445, 1.885], [6.443, 3.079, 1.045]]}}, "run_times": ["melt and quench on the learned potential PET-MAD-S 1.6 (with VASP's single points, to correct its pressure), 6 runs (100 to 102 atoms): 4,535 to 6,108 s each on 4 vCPUs (AMD EPYC).", "r²SCAN+rVV10 relaxation in VASP, 6 runs (100 to 102 atoms): 176 to 552 s each on 16 vCPUs (AMD EPYC, Intel Xeon).", "r²SCAN response to a field in VASP, 4 runs (100 to 102 atoms): 704 to 1,125 s each on 16 vCPUs (AMD EPYC, Intel Xeon).", "r²SCAN response to a field in VASP (again, by damped steps, as the Born charges had missed their sum rule), 2 runs (100 to 102 atoms): 773 to 914 s each on 16 vCPUs (Intel Xeon).", "r²SCAN+rVV10 force constants in VASP, 4 runs (100 to 102 atoms): 329 to 508 s each on 16 vCPUs (AMD EPYC, Intel Xeon).", "r²SCAN+rVV10 elastic constants in VASP, 6 runs (100 to 102 atoms): 524 to 1,371 s each on 16 vCPUs (AMD EPYC, Intel Xeon).", "HSE06 levels in VASP, 4 runs (100 to 102 atoms): 102 to 194 s each on 16 vCPUs (AMD EPYC, Intel Xeon).", "r²SCAN optical spectrum in VASP, 4 runs (100 to 102 atoms): 395 to 463 s each on 16 vCPUs (AMD EPYC, Intel Xeon)."]}